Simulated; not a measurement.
{"title": "HBr splitting its H–Br bond, from starts over Hf and O, on bare amorphous HfO₂", "sort": "an etchant's dissociation", "process": "chemical etching, by neutral molecules or atoms in a vacuum, with no ions, light or solvent", "equation": "the surface + HBr(g) → Br (on 1 Hf) + H (on 1 O)", "notation": "A star marks an atom that is bound to the rest of the solid, a dot a dangling bond, and (g) one molecule or atom in the gas.", "surface": "bare amorphous HfO₂.", "molecules": ["HBr, hydrogen bromide"], "series": [{"series": "A molecule parts over two of the surface's atoms (the proton's relay: none; the surface: bare amorphous HfO₂; the atoms to which its halves are drawn: Hf and O)", "what_changes": "the etchant", "here": "HBr"}, {"series": "A molecule parts over two of the surface's atoms (the etchant: HBr; the proton's relay: none; the atoms to which its halves are drawn: a cation and O)", "what_changes": "the surface and its site", "here": "bare amorphous HfO₂; Hf and O"}, {"series": "A molecule parts over two of the surface's atoms (the etchant: HBr; the proton's relay: none; the surface: bare amorphous HfO₂; the atoms to which its halves are drawn: Hf and O; the earlier steps' gas: HBr)", "what_changes": "the number of earlier steps on that atom", "here": "0"}], "method": {"slab": "The slab was cut from a glass that the learned potential PET-MAD-S 1.6 quenched from the melt, and that r²SCAN+rVV10 relaxed to zero stress. Its lower part is held, and carries three split water molecules. That potential placed the water, and annealed the slab, and r²SCAN+rVV10 then chose among several forms. For this record DFT relaxed all but the 49 held atoms of the slab's 93 (Hf₂₈H₆O₅₉), in a periodic cell of 11.05 by 10.82 Å at 92° (1.19 nm²) that is 27.5 Å high.", "dft": "Plane-wave PAW DFT, with a cutoff of 540 eV (around which the plane waves fade out), the Γ point alone, Gaussian smearing of 0.01 eV and a dipole correction. Each gas is one molecule in a box, at the same cutoff. Structures were converged on r²SCAN+rVV10's own forces, to 0.03 eV/Å unless a doubt says otherwise, by our optimiser, in which a learned potential only chooses the next point. Each energy is then a single point with a search for lower electronic states, magnetic ones included. The values in HSE06-D3(BJ), rev-vdW-DF2, RPBE and ωB97M-V are such single points on r²SCAN+rVV10's structures, and not those methods' own minima or saddles. RPBE has no dispersion term, so can put a state that dispersion binds, as it does a large adsorbed molecule, far too high.", "search": "Paths were searched with the potential PET-MAD (PET-MAD-S 1.6, learned from r²SCAN without spin), with D3(BJ) added. From 16 choices of reacting atoms it relaxed 80 poses with the bonds half made, tried to climb from 16 of them to saddles, and drove the bonds from 10 other starts, and found 10 paths, repeats included. The choices were of these sorts: over two bonded atoms; over two atoms that aren't bonded. One of the lowest paths was then tried in DFT. A lower path, or another reaction altogether, may exist. Any barrier between the gas and the path's start wasn't searched for in DFT. Beside those counts, a second search from 40 new starts, with another learned potential, offered DFT one further path. DFT also relaxed an adsorbed form that an earlier search had met on this surface, for this step or another. That gave the adsorbed complex.", "zero_point_terms": "They are harmonic, from the vibrations of 12 atoms at and around the reacting bonds, with all the others held."}, "known_errors": ["This sort of step hasn't been checked against measurements. Where 17 saddles from the same search were set against experiments, mostly for small molecules on silicon and metals, r²SCAN+rVV10's energy from the gas was off by 0.38 eV on average (70% of their mean size), and too low in 16.", "In a random 44 steps with a whole barrier, a harder search from another seed moved that by a mean 0.04 eV (3%), and lowered no highest saddle by over 0.05 eV, but in two it found only a barrier 0.3 or 0.5 eV (5 or 48%) higher. Of eight with a partial or stray path, it lowered one by 1.05 eV (75% of those barriers' mean). Of 11 with no barrier, it gave a saddle in one. ", "Energies are electronic ones, extrapolated to no smearing, with no zero-point, thermal or entropy terms and no spin–orbit coupling. They hold for this slab and coverage, and the slab's size wasn't varied for this case."], "doubts": ["This is one patch of 1.2 nm² of one glass, whose sites differ from each other and from other patches'."], "reacting_bonds": {"mechanism_searched": "The molecule's Br is drawn towards Hf, but may end elsewhere. Its H is drawn towards O, but may end elsewhere.", "site_and_mechanism": "over two atoms that aren't bonded", "bonds_to_break": ["Br94–H95"], "pairs_that_the_search_drew_together": ["Hf79–Br94", "O72–H95"]}, "outcome": "No barrier was found along this path. DFT followed it downhill to the reacted state. It starts 0.23 eV below the reactants apart, with the gas's nearest atom 2.5 Å from one of the surface's. The gas can also stay whole, as the adsorbed complex, and the barrier from that is unknown. The lowest product found is another form of Br (on 1 Hf) + H (on 1 O).", "values": [{"quantity": "barrier from the path's start to its end", "definition": "No saddle was found, in r²SCAN+rVV10. The other methods didn't test that.", "eV": {"r²SCAN+rVV10": 0.0}}, {"quantity": "adsorption energy", "definition": "The energy of the adsorbed complex less that of the reactants apart. It's negative where the gas binds, before it reacts. Only places near the reacting sites were searched.", "eV": {"r²SCAN+rVV10": -0.61, "HSE06-D3(BJ)": -0.65, "rev-vdW-DF2": -0.51, "RPBE": -0.04, "ωB97M-V": -0.62}, "agreement": "The slab's 4 methods with dispersion agree on the sign, and span 0.14 eV, or 23% of r²SCAN+rVV10's value. RPBE, without dispersion, has the same sign as r²SCAN+rVV10.", "zero_point_term_to_add_eV": {"r²SCAN+rVV10": 0.04}}, {"quantity": "reaction energy", "definition": "The energy of the path's end less that of the reactants apart. It's negative where the step releases energy. The product is the minimum in which this path ends, and may not be the lowest.", "eV": {"r²SCAN+rVV10": -2.26, "HSE06-D3(BJ)": -2.36, "rev-vdW-DF2": -1.96, "RPBE": -1.43, "ωB97M-V": -2.28}, "agreement": "The slab's 4 methods with dispersion agree on the sign, and span 0.40 eV, or 18% of r²SCAN+rVV10's value. RPBE, without dispersion, has the same sign as r²SCAN+rVV10.", "zero_point_term_to_add_eV": {"r²SCAN+rVV10": 0.15}}, {"quantity": "reaction energy to the lowest product found", "definition": "The energy of the same bond's splitting, to the lowest product found, which a separate search for this surface's adsorbed forms had reached, and DFT relaxed again here. No path to that product was calculated. This case's series take this value. In it O82 is bonded to H95, Hf64 and Hf74; Hf84 is bonded to O68, O81, O83, O78, O54 and Br94; Br94 is bonded to Hf84; H95 is bonded to O82.", "eV": {"r²SCAN+rVV10": -2.77, "HSE06-D3(BJ)": -2.88, "rev-vdW-DF2": -2.44, "RPBE": -1.82, "ωB97M-V": -2.85}, "agreement": "The slab's 4 methods with dispersion agree on the sign, and span 0.44 eV, or 16% of r²SCAN+rVV10's value. RPBE, without dispersion, has the same sign as r²SCAN+rVV10."}], "states": {"about": "All of these are r²SCAN+rVV10's, unless a key names another method. An atom's number is its place in the cell, and a bonded neighbour is any atom within about 1.3 times the sum of the covalent radii, which at a saddle can be a mere contact. Energies count from the surface before the step, with any arriving gas far away. Stiff vibrations are the harmonic ones above 1300 cm⁻¹, of the atoms around the reacting bonds alone. A slab's gap and edges are those of the whole thin slab at its k-points, surface states and underside included, so they aren't the material's own. Where a molecule has no bound empty level, its LUMO is a state of its box. The dipole is the whole cell's, and is positive where its positive end is on top.", "in_order": [{"state": "the surface before the step", "is": "a minimum", "bonded_neighbours_Å": {"O72": "Hf55 1.97, Hf74 2.01", "Hf79": "O51 1.97, O65 2.06, O75 2.07, O78 2.09, O53 2.17, O81 2.52"}, "bader_charges_e": {"O72": -1.3, "Hf79": 2.65}, "gap_eV": {"r²SCAN+rVV10": 4.29, "HSE06-D3(BJ)": 5.35}, "band_edges_from_the_vacuum_eV": {"r²SCAN+rVV10": {"highest_filled": -7.09, "lowest_empty": -2.8}, "HSE06-D3(BJ)": {"highest_filled": -7.79, "lowest_empty": -2.43}}, "dipole_e_Å": -0.37}, {"state": "the arriving gas", "is": "a molecule of HBr", "lengths_Å": {"Br94–H95": 1.42}, "stiff_vibrations_per_cm": [2637], "bonded_neighbours_Å": {"Br94": "H95 1.42", "H95": "Br94 1.42"}, "bader_charges_e": {"Br94": -0.13, "H95": 0.13}, "homo_lumo_gap_eV": {"r²SCAN+rVV10": 6.8, "HSE06-D3(BJ)": 7.31}}, {"state": "the adsorbed complex", "is": "a minimum off the path, the lowest that was found with the gas whole, which may lie at another site", "energy_eV": -0.61, "lengths_Å": {"Br94–H95": 1.43, "Br94–Hf79": 2.93, "Br94–O75": 3.07}, "stiff_vibrations_per_cm": [2584], "bonded_neighbours_Å": {"O75": "Hf79 2.08, Hf60 2.14, Hf64 2.17", "Hf79": "O51 1.97, O75 2.08, O65 2.09, O78 2.11, O53 2.16, O81 2.60, Br94 2.93", "Br94": "H95 1.43, Hf79 2.93", "H95": "Br94 1.43"}, "bader_charges_e": {"O75": -1.34, "Hf79": 2.64, "Br94": -0.1, "H95": 0.16, "sum over the atoms from the gas": 0.06}, "gap_eV": {"r²SCAN+rVV10": 4.25, "HSE06-D3(BJ)": 5.3}, "dipole_e_Å": -0.1}, {"state": "the path's start", "is": "no minimum, but the point from which DFT's free relaxation began, as the potential's search placed it", "energy_eV": -0.23, "lengths_Å": {"Br94–H95": 1.43, "Hf79–Br94": 4.95, "O72–H95": 2.54}}, {"state": "the path's end", "is": "a minimum", "energy_eV": -2.26, "lengths_Å": {"Br94–H95": 2.31, "Hf79–Br94": 2.62, "O72–H95": 0.98}, "stiff_vibrations_per_cm": [3517], "bonded_neighbours_Å": {"O72": "H95 0.98, Hf55 2.12, Hf74 2.16", "Hf79": "O51 1.98, O75 2.04, O78 2.11, O53 2.15, O65 2.22, Br94 2.62", "Br94": "Hf79 2.62", "H95": "O72 0.98"}, "bader_charges_e": {"O72": -1.32, "Hf79": 2.62, "Br94": -0.67, "H95": 0.61, "sum over the atoms from the gas": -0.06}, "gap_eV": {"r²SCAN+rVV10": 4.11, "HSE06-D3(BJ)": 5.02}, "dipole_e_Å": -0.46, "other_bonds_since_the_reactants": "Hf79–O81 parted"}]}, "structures": {"about": "Positions in Å of the reacting groups and the atoms that hold them, with the vacuum along +z. The minima and saddles are r²SCAN+rVV10's. The slab is periodic in its plane, so two bonded atoms may be printed a cell apart.", "the path's start": "O51 3.76 2.97 14.57; O53 -0.08 3.12 14.18; Hf55 5.04 4.19 15.81; O65 2.00 4.17 13.19; O72 4.47 2.86 17.17; Hf74 4.91 1.08 16.33; O75 1.53 1.27 15.12; O78 0.86 4.96 15.82; Hf79 1.88 3.31 15.06; O81 3.36 5.33 15.57; Br94 1.89 3.45 20.00; H95 3.07 3.11 19.28", "the path's end": "O51 3.74 3.04 14.77; O53 -0.11 3.09 14.24; Hf55 5.12 4.36 15.78; O65 2.01 4.10 13.20; O72 4.82 2.97 17.35; Hf74 4.94 1.11 16.27; O75 1.53 1.16 15.01; O78 0.97 5.04 15.71; Hf79 1.81 3.17 15.20; O81 3.59 5.61 15.69; Br94 1.71 2.83 17.80; H95 4.01 3.08 17.89"}, "run_times": ["search for the step's paths with the learned potential PET-MAD and D3(BJ) (95 atoms): 763 s on 16 vCPUs (AMD EPYC).", "starts for a second search with the learned potential PET-MAD and D3(BJ) (95 atoms): 232 s on 8 vCPUs (Intel Xeon).", "searches for saddles and their ends with a learned potential, and not DFT (95 atoms): 22 s on one shared H100.", "single points on a second search's paths with the learned potential PET-MAD and D3(BJ) (95 atoms): 54 s on 4 vCPUs (Intel Xeon).", "r²SCAN+rVV10 relaxation, with the learned potential PET-MAD choosing the steps, 6 runs (93 to 95 atoms): 40 to 300 s each on 16 vCPUs (AMD EPYC, AMD EPYC 9755, Intel Xeon).", "r²SCAN+rVV10 single point, with a search for lower electronic states, 8 runs (93 to 95 atoms): 78 to 993 s each on 16 vCPUs (AMD EPYC, AMD EPYC 9755, Intel Xeon).", "r²SCAN+rVV10 relaxation of a molecule in the DFT code, with the learned potential PET-MAD choosing the steps (2 atoms): 13 s on 8 vCPUs (AMD EPYC).", "r²SCAN+rVV10 single point of a molecule in the DFT code, with a search for lower electronic states (2 atoms): 16 s on 8 vCPUs (AMD EPYC).", "r²SCAN+rVV10 search for saddles and their ends in the DFT code, with the learned potential PET-MAD choosing the steps (95 atoms): 141 s on 16 vCPUs (AMD EPYC).", "rev-vdW-DF2 single point, with a search for lower electronic states, 2 runs (93 to 95 atoms): 120 to 190 s each on 16 vCPUs (AMD EPYC 9755, Intel Xeon).", "RPBE single point, with a search for lower electronic states, 2 runs (93 to 95 atoms): 84 to 155 s each on 16 vCPUs (AMD EPYC 9755, Intel Xeon).", "HSE06-D3(BJ) single point, with a search for lower electronic states, 2 runs (93 to 95 atoms): 19 s each on one H100.", "ωB97M-V single point, with a search for lower electronic states, 2 runs (93 to 95 atoms): 43 to 61 s each on one H100.", "rev-vdW-DF2 single point of a molecule in the DFT code, with a search for lower electronic states (2 atoms): 11 s on 8 vCPUs (AMD EPYC).", "RPBE single point of a molecule in the DFT code, with a search for lower electronic states (2 atoms): 6 s on 8 vCPUs (AMD EPYC).", "HSE06-D3(BJ) single point of a molecule in the DFT code, with a search for lower electronic states (2 atoms): 13 s on 8 vCPUs (AMD EPYC).", "ωB97M-V single point of a molecule in the DFT code, with a search for lower electronic states (2 atoms): 33 s on 8 vCPUs (AMD EPYC).", "rev-vdW-DF2 single points on 2 structures in the DFT code, with a search for lower electronic states (95 atoms): 232 s on 16 vCPUs (AMD EPYC 9755).", "RPBE single points on 2 structures in the DFT code, with a search for lower electronic states (95 atoms): 126 s on 16 vCPUs (AMD EPYC 9755).", "HSE06-D3(BJ) single points on 2 structures in the DFT code, with a search for lower electronic states (95 atoms): 36 s on one H100.", "ωB97M-V single points on 2 structures in the DFT code, with a search for lower electronic states (95 atoms): 87 s on one H100.", "r²SCAN+rVV10 force constants by finite differences in the DFT code, 3 runs (93 to 95 atoms): 532 to 2,136 s each on 16 vCPUs (AMD EPYC, AMD EPYC 9755, Intel Xeon).", "r²SCAN+rVV10 force constants by finite differences in the DFT code (2 atoms): 20 s on 8 vCPUs (AMD EPYC)."]}